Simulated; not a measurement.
{"formula": "LiAlO2", "space_group": "P4_12_12", "property": "sound speeds, the Debye temperature, and rough estimates of the thermal conductivity", "method": {"name": "Christoffel's equation for sound, starting from the crystal as relaxed in r²SCAN", "program": "dft", "run_in": "r²SCAN", "by_quantity": ["Debye temperature, longitudinal speed of sound, transverse speed of sound: r²SCAN, from the elastic constants"], "in_general": "The elastic constants, from strained cells in the ground state's own method, give the speeds and the Debye temperature. Cahill's model gives the conductivity of a glass, and Slack's formula a rough one for the crystal, with no scattering calculated and the anharmonicity guessed from Poisson's ratio. In our test on 51 measured crystals, with r²SCAN's elastic constants, Slack's was typically off by a factor of 2.6, either way. The ground state's own program gives the stresses. Our own scripts fit the elastic constants to them, and apply the published formulas."}, "values": {"longitudinal_sound_speed_of_a_polycrystal_in_km/s": 8.12, "shear_sound_speed_of_a_polycrystal_in_km/s": 4.56, "Debye_mean_of_the_sound_speeds_in_km/s": 5.05, "highest_sound_speed_in_any_direction_in_km/s": 8.51, "lowest_sound_speed_in_any_direction_in_km/s": 3.69, "acoustic_impedance_of_a_polycrystal_in_MRayl": 21.4, "Debye_temperature_from_the_elastic_constants_in_K": 688, "least_lattice_thermal_conductivity_at_300_K_by_Cahill's_model_in_W/(m_K)": 1.48, "lattice_thermal_conductivity_at_300_K_by_Slack's_formula_in_W/(m_K)": 7.6}, "structure": {"cell": {"a": 5.161, "c": 6.244}, "sites": [["Li", "4a", 0.1864, 0.1864, 0], ["Al", "4a", 0.8245, 0.8245, 0], ["O", "8b", 0.1646, 0.792, 0.9786]], "relaxed_in": "r²SCAN", "starting_structure": "a measured one from the Crystallography Open Database"}, "notes_on_the_results": {"notes": ["Sound, from the elastic constants by the DFT code's r²SCAN: in a polycrystal 8.12 km/s lengthwise and 4.56 in shear, from a bulk modulus of 101 GPa, a shear modulus of 54.7 GPa and a density of 2.63 g/cm³. Its acoustic impedance is 21.4 MRayl.", "The three waves' speeds in km/s are 7.44, 5.04 and 4.96 along a; 8.30, 4.96 and 4.96 along c. Over all directions they range from 3.69 to 8.51.", "Debye temperature: 688 K, from a mean speed of 5.05 km/s, which is over the single crystal's directions and weights the slowest waves most.", "Cahill's model gives 1.48 W/(m K) at 300 K for the conductivity that its lattice would have as a glass, which is roughly the least that it could have.", "Slack's formula gives 7.6 W/(m K) at 300 K, for 16 atoms in the primitive cell and a Grüneisen parameter of 1.60, which is only guessed from Poisson's ratio, 0.27. No scattering of phonons was calculated."]}, "run_times": {"this_calculation": ["r²SCAN relaxation in a fixed cell for the elastic constants, 4 runs (16 atoms, 108 k-points): from 23 s to 44 s (both of those: 5 steps) on 16 vCPUs (Intel Xeon), summing to 2.0 min.", "r²SCAN relaxation in a fixed cell for the elastic constants (16 atoms, 108 k-points, 1 step): 8 s on 4 vCPUs (Intel Xeon).", "Together these used 33 vCPU-minutes."]}}